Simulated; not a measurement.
{"formula": "TlBiHg2Br4", "space_group": "Cm", "property": "Bader charges", "method": {"name": "r²SCAN+rVV10, with Bader's analysis of the density", "program": "our DFT code", "known_error": "In our tests on over 100 crystals, our DFT code's and VASP's mean charges of an element differed by 0.01 e in the median, and by about 0.3 e at most, in perchlorates, where our DFT code's match a calculation with all the electrons."}, "notes": ["A Bader charge is not an oxidation state: in a salt it's usually smaller, and in an alloy it also counts how the atoms share the space.", "Our own script averages the atoms' charges, and gives any maximum of the density on a bond between two like atoms of a non-metal or metalloid to those atoms.", "The values leave out spin–orbit coupling.", "The remaining notes are on the crystal's structure and ground state.", "Without spin–orbit coupling, the gap in r²SCAN+rVV10 of a compound of Pb, Bi or Po can be far wider than the real one, as it is in PbTe and Bi₂Te₃.", "With spin–orbit coupling a gap in r²SCAN+rVV10 is usually too narrow, so it needn't be nearer the real one than the gap without."], "caution": "The crystal's structure or ground state is in some doubt; see the notes after the results.", "structure": {"cell": {"a": 12.622, "b": 5.67, "c": 7.676, "beta": 105.41}, "sites": [["Tl", "2a", 0, 0, 0], ["Bi", "2a", 0.3931, 0, 0.3864], ["Hg", "2a", 0.2052, 0, 0.5674], ["Hg", "2a", 0.7611, 0, 0.7275], ["Br", "2a", 0.2621, 0, 0.0276], ["Br", "2a", 0.5067, 0, 0.7598], ["Br", "2a", 0.5824, 0, 0.2655], ["Br", "2a", 0.9172, 0, 0.3993]], "relaxed_in": "r²SCAN+rVV10", "starting_structure": "a calculated one from the Alexandria database"}, "values": {"mean_charges_e": {"Tl": 0.69, "Bi": 1.43, "Hg": 0.06, "Br": -0.56}, "mean_basin_volumes_Å3": {"Tl": 31.7, "Bi": 22.4, "Hg": 32.7, "Br": 36.2}}, "ground_state": {"method": "r²SCAN+rVV10", "program": "our DFT code", "energy_above_hull_meV_per_atom": 97, "magnetic_order": "none"}, "notes_on_the_results": {"notes": ["The remaining notes are on the crystal's structure and ground state.", "The crystal's relaxation moved far from the starting structure."]}, "run_times": {"this_property": ["Our DFT code, r²SCAN+rVV10 single point with Bader charges (8 atoms, 162 k-points): 67 s on 4 vCPUs (Intel Xeon)."]}}